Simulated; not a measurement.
{"title": "Si₂H₆(g) → SiH₃* + SiH₃*, at the two atoms of one dimer (bare Si and bare Si) on otherwise H-covered 3C-SiC(001)-2×1", "sort": "dissociative adsorption", "process": "epitaxy on 3C-SiC from the vapour, or its doping, pretreatment or contamination", "equation": "Si₂H₆(g) → SiH₃* + SiH₃*", "surface": "H-covered 3C-SiC(001)-2×1: rows of dimers, eight to a cell, on the face that ends in Si. Each dangling bond bears H, except at the reacting site. The site is the two atoms of one dimer (Si and Si), which are bare. What it costs to uncover a site isn't counted. In the equation, * marks a group on the surface.", "molecules": ["disilane"], "series": [{"series": "dissociative adsorption, as the crystal changes (reaction: Si₂H₆(g) → SiH₃* + SiH₃*; face: (001)-2×1; cover of the other sites: H; site: the two atoms of one dimer)", "what_changes": "the crystal", "here": "3C-SiC, at the two atoms of one dimer (bare Si and bare Si)"}, {"series": "dissociative adsorption, as the reaction changes (crystal: 3C-SiC; face: (001)-2×1; cover of the other sites: H; at the two atoms of one dimer (bare Si and bare Si))", "what_changes": "the reaction", "here": "Si₂H₆(g) → SiH₃* + SiH₃*"}], "method": {"slab": "The slab has 7 atomic layers, and was built at the bulk's r²SCAN+rVV10 lattice constants. Its lowest two layers are held, as is the underside's ending of H on dimers. The top's reconstruction and cover were chosen, and weren't tested against others. For this record DFT relaxed all but the 48 held atoms of the slab's 142 (Si₆₄C₄₈H₃₀), in a periodic cell of 12.31 by 12.31 Å at 90° (1.52 nm²) that is 25 Å high.", "dft": "Plane-wave PAW DFT in our DFT code, with a cutoff of 510 eV (around which the plane waves fade out), a 2×2 mesh of k-points shifted from Γ by 0.5 and 0.5 of a step, Gaussian smearing of 0.02 eV and a dipole correction. Each gas is one molecule in a box, at the same cutoff. Structures were converged on r²SCAN+rVV10's own forces, to 0.03 eV/Å unless a doubt says otherwise, by our optimiser, in which a learned potential only chooses the next point. Each energy is then a single point with a search for lower electronic states, magnetic ones included. The values in HSE06-D3(BJ), rev-vdW-DF2, RPBE and ωB97M-V are such single points on r²SCAN+rVV10's structures, and not those methods' own minima or saddles. RPBE has no dispersion term, so can put a state that dispersion binds, as it does a large adsorbed molecule, far too high.", "search": "Paths were searched with the potential PET-MAD (PET-MAD-S 1.6, learned from r²SCAN without spin), with D3(BJ) added. From 2 choices of reacting atoms it relaxed 336 poses with the bonds half made, tried to climb from 58 of them to saddles, and drove the bonds from 30 other starts, and found 4 paths, repeats included. 2 of the lowest paths were then tried in DFT. A path, or another reaction altogether, may exist.", "zero_point_terms": "They are harmonic, from the vibrations of 16 atoms at and around the reacting bonds, with all the others held. Each is for r²SCAN+rVV10's own states, and needn't suit a method whose value is between others.", "warnings": "The optimiser's points go through the program's interface for dynamics, which can warn of a trajectory's energy whenever the search jumps to an unrelated structure. A real change of electronic state at a given structure shows against its single point, and is then listed as a doubt."}, "known_errors": ["This sort of step missed our check against measurements. Against 3 measured activation energies of hydrides' and HCl's sticking on Si(001) and Ge(001), with zero-point terms added and the lowest of our mechanisms for each, r²SCAN+rVV10 was off by 0.33 eV on average (98% of their mean size), and too low in each. On the same structures the error was 0.26 eV (77%) in HSE06-D3(BJ), 0.21 eV (62%) in rev-vdW-DF2, 0.19 eV (57%) in RPBE. An apparent activation energy of sticking is only a rough measure of the saddle's energy from the gas.", "In 94 random steps of this kind, a second search with two to four times the tries found a path more than 0.1 eV lower, or one with no barrier, in 6, where barriers averaged 1.0 eV. Six slower ones hadn't ended, and neither search can find a mechanism that wasn't among its routes.", "On our structures, mostly of non-metals, VASP's single points repeated 133 of r²SCAN+rVV10's barriers to 0.008 eV on average (1% of their mean size), and 159 reaction energies to 0.012 eV (1%). A finer k-mesh moved such values by under 0.01 eV on average (under 1%), and by 0.17 eV at most.", "Energies are electronic ones, extrapolated to no smearing, with no zero-point, thermal or entropy terms and no spin–orbit coupling. They hold for this slab and coverage, and the slab's size wasn't varied for this case."], "reacting_bonds": {"where_the_product's_search_began": "SiH₃ goes to a surface Si atom and SiH₃ to the other", "bonds_to_form": ["Si143–Si11", "Si144–Si12"], "bonds_to_break": ["Si143–Si144"]}, "outcome": "No path for this step was found, so the barrier is unknown. One search ended thus: “It reacted in another way first.” The product is the lowest that a separate search with the potential found, relaxed by DFT.", "values": [{"quantity": "barrier", "definition": "No path was found.", "eV": null}, {"quantity": "adsorption energy", "definition": "The energy of the adsorbed complex less that of the reactants apart. It's negative where the gas binds, before it reacts. Only places near the reacting sites were searched.", "eV": {"r²SCAN+rVV10": -0.65, "HSE06-D3(BJ)": -0.89, "rev-vdW-DF2": -0.59, "RPBE": 0.08}, "agreement": "The slab's 3 methods with dispersion agree on the sign, and span 0.30 eV, or 46% of r²SCAN+rVV10's value. RPBE, without dispersion, has the opposite sign to r²SCAN+rVV10.", "zero_point_term_to_add_eV": {"r²SCAN+rVV10": 0.06}}, {"quantity": "reaction energy", "definition": "The energy of the surface after the step less that of the reactants apart. It's negative where the step releases energy.", "eV": {"r²SCAN+rVV10": -3.04, "HSE06-D3(BJ)": -3.45, "rev-vdW-DF2": -2.76, "RPBE": -1.83}, "agreement": "The slab's 3 methods with dispersion agree on the sign, and span 0.69 eV, or 23% of r²SCAN+rVV10's value. RPBE, without dispersion, has the same sign as r²SCAN+rVV10.", "zero_point_term_to_add_eV": {"r²SCAN+rVV10": 0.11}}], "notes": ["HSE06-D3(BJ)'s values are less sure, since the program warned of the surface before the step and the adsorbed complex (dispersion reference change)."], "states": {"about": "All of these are r²SCAN+rVV10's, unless a key names another method. An atom's number is its place in the cell, and a bonded neighbour is any atom within about 1.3 times the sum of the covalent radii, which at a saddle can be a mere contact. Energies count from the surface before the step, with any arriving gas far away. Stiff vibrations are the harmonic ones above 1300 cm⁻¹, of the atoms around the reacting bonds alone. Bader's charges are left out where their basins were doubtful, and on a slab with covalent bonds between like atoms, where their signs can mislead. Löwdin's are on another scale, and are too positive by the electrons that their orbitals miss, as their mean shows. A slab's gap and edges are those of the whole thin slab at its k-points, surface states and underside included, so they aren't the material's own. Those points omit Γ, so they can overstate even the slab's gap, and serve only to compare states. Where a molecule has no bound empty level, its LUMO is a state of its box. The dipole is the whole cell's, and is positive where its positive end is on top.", "in_order": [{"state": "the surface before the step", "is": "a minimum", "bonded_neighbours_Å": {"Si11": "C23 1.99, C27 1.99, Si12 2.37", "Si12": "C24 1.83, C28 1.83, Si11 2.37"}, "loewdin_charges_e": {"Si11": 0.19, "Si12": 0.81, "mean of all atoms": 0.04}, "gap_eV": {"r²SCAN+rVV10": 1.06, "HSE06-D3(BJ)": 1.6}, "band_edges_from_the_vacuum_eV": {"r²SCAN+rVV10": {"highest_filled": -4.86, "lowest_empty": -3.8}, "HSE06-D3(BJ)": {"highest_filled": -5.11, "lowest_empty": -3.51}}, "dipole_e_Å": 0.04}, {"state": "the arriving gas", "is": "a molecule of Si₂H₆", "lengths_Å": {"Si143–Si144": 2.34}, "stiff_vibrations_per_cm": [2209, 2214, 2215, 2216, 2224, 2225], "bonded_neighbours_Å": {"Si143": "H148 1.48, H149 1.48, H150 1.48, Si144 2.34", "Si144": "H147 1.48, H146 1.48, H145 1.48, Si143 2.34"}, "loewdin_charges_e": {"Si143": 0.4, "Si144": 0.4, "mean of all atoms": 0.05}, "homo_lumo_gap_eV": {"r²SCAN+rVV10": 7.19, "HSE06-D3(BJ)": 7.45}}, {"state": "the adsorbed complex", "is": "a minimum off the path, the lowest that was found with the gas whole, which may lie at another site", "energy_eV": -0.65, "lengths_Å": {"Si143–Si144": 2.35, "H148–Si12": 1.77, "Si143–Si12": 2.94}, "stiff_vibrations_per_cm": [1858, 2207, 2232, 2242, 2249, 2270], "bonded_neighbours_Å": {"Si12": "H148 1.77, C24 1.85, C28 1.85, Si11 2.38", "Si143": "H149 1.48, H150 1.48, H148 1.56, Si144 2.35", "Si144": "H146 1.48, H147 1.48, H145 1.49, Si143 2.35", "H148": "Si143 1.56, Si12 1.77"}, "loewdin_charges_e": {"Si12": 0.76, "Si143": 0.51, "Si144": 0.4, "H148": -0.09, "mean of all atoms": 0.04}, "gap_eV": {"r²SCAN+rVV10": 1.44, "HSE06-D3(BJ)": 1.96}, "dipole_e_Å": 0.5, "other_bonds_since_the_reactants": "Si12–H148 formed"}, {"state": "the surface after the step", "is": "a minimum", "energy_eV": -3.04, "lengths_Å": {"Si143–Si11": 2.37, "Si144–Si12": 2.37, "Si143–Si144": 3.84}, "stiff_vibrations_per_cm": [2187, 2197, 2214, 2215, 2237, 2238], "bonded_neighbours_Å": {"Si11": "C27 1.89, C23 1.90, Si143 2.37, Si12 2.40", "Si12": "C24 1.89, C28 1.90, Si144 2.37, Si11 2.40", "Si143": "H148 1.48, H149 1.49, H150 1.49, Si11 2.37", "Si144": "H147 1.48, H146 1.49, H145 1.49, Si12 2.37"}, "loewdin_charges_e": {"Si11": 0.51, "Si12": 0.51, "Si143": 0.36, "Si144": 0.36, "mean of all atoms": 0.04}, "gap_eV": {"r²SCAN+rVV10": 2.49, "HSE06-D3(BJ)": 3.04}, "band_edges_from_the_vacuum_eV": {"r²SCAN+rVV10": {"highest_filled": -5.57, "lowest_empty": -3.07}, "HSE06-D3(BJ)": {"highest_filled": -5.89, "lowest_empty": -2.86}}, "dipole_e_Å": 0.08}]}, "structures": {"about": "Positions in Å of the reacting groups and the atoms that hold them, with the vacuum along +z. The slab is periodic in its plane, so two bonded atoms may be printed a cell apart. The minima and saddles are r²SCAN+rVV10's.", "the surface before the step": "Si11 6.32 6.16 14.00; Si12 8.64 6.16 13.52; C23 6.17 4.60 12.76; C24 9.23 4.60 12.76; C27 6.17 7.71 12.76; C28 9.23 7.71 12.76", "the surface after the step": "Si11 6.49 6.18 13.82; Si12 8.89 6.13 13.82; C23 6.16 4.62 12.79; C24 9.21 4.60 12.76; C27 6.18 7.71 12.76; C28 9.23 7.70 12.79; Si143 5.80 6.47 16.07; Si144 9.59 5.84 16.07; H145 8.43 5.17 16.74; H146 9.84 7.14 16.74; H147 10.75 4.95 16.27; H148 4.64 7.36 16.28; H149 5.56 5.18 16.75; H150 6.96 7.14 16.73"}, "run_times": ["relaxations with the learned potential PET-MAD and D3(BJ) (142 atoms): 204 s on 8 vCPUs (AMD EPYC).", "search for the step's paths with the learned potential PET-MAD and D3(BJ), 2 runs (150 atoms): 5,358 to 10,998 s each on 16 vCPUs (Intel Xeon).", "r²SCAN+rVV10 relaxation in our DFT code, with the learned potential PET-MAD choosing the steps, 8 runs (142 to 150 atoms): 94 to 285 s each on 16 vCPUs (AMD EPYC, Intel Xeon).", "r²SCAN+rVV10 single point in our DFT code, with a search for lower electronic states, 8 runs (142 to 150 atoms): 96 to 403 s each on 16 vCPUs (AMD EPYC, Intel Xeon, Intel Xeon 6975P-C).", "r²SCAN+rVV10 relaxation of a molecule in our DFT code, with the learned potential PET-MAD choosing the steps (8 atoms): 16 s on 8 vCPUs (AMD EPYC).", "r²SCAN+rVV10 single point of a molecule in our DFT code, with a search for lower electronic states (8 atoms): 25 s on 8 vCPUs (AMD EPYC).", "r²SCAN+rVV10 search for saddles and their ends in our DFT code, with the learned potential PET-MAD choosing the steps, 2 runs (150 atoms): 5,737 to 18,702 s each on 16 vCPUs (Intel Xeon).", "search for the lowest product with the learned potential PET-MAD and D3(BJ) (150 atoms): 500 s on 16 vCPUs (AMD EPYC).", "rev-vdW-DF2 single point of a molecule in our DFT code, with a search for lower electronic states (8 atoms): 11 s on 8 vCPUs (AMD EPYC).", "RPBE single point of a molecule in our DFT code, with a search for lower electronic states (8 atoms): 6 s on 8 vCPUs (AMD EPYC).", "HSE06-D3(BJ) single point of a molecule in our DFT code, with a search for lower electronic states (8 atoms): 13 s on 8 vCPUs (AMD EPYC).", "rev-vdW-DF2 single point in our DFT code, with a search for lower electronic states, 4 runs (142 to 150 atoms): 94 to 129 s each on 16 vCPUs (AMD EPYC, AMD EPYC 9755, Intel Xeon 6975P-C).", "RPBE single point in our DFT code, with a search for lower electronic states, 4 runs (142 to 150 atoms): 50 to 100 s each on 16 vCPUs (AMD EPYC, Intel Xeon 6975P-C).", "HSE06-D3(BJ) single point in our DFT code, with a search for lower electronic states, 4 runs (142 to 150 atoms): 19 to 28 s each on one H100.", "r²SCAN+rVV10 force constants by finite differences in our DFT code, 4 runs (142 to 150 atoms): 670 to 2,280 s each on 16 vCPUs (AMD EPYC, Intel Xeon, Intel Xeon 6975P-C).", "r²SCAN+rVV10 force constants by finite differences in our DFT code (8 atoms): 80 s on 8 vCPUs (AMD EPYC).", "ωB97M-V single point in our DFT code, with a search for lower electronic states, 2 runs (150 atoms): 69 to 85 s each on one H100."]}